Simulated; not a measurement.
{"formula": "RbAu", "space_group": "Pm-3m", "property": "band gap under pressure", "method": {"name": "r²SCAN, from cells of slightly less and more volume with the shape and atoms relaxed, at 0 K", "program": "dft", "known_error": "In our tests of r²SCAN on nine mostly stiff crystals without moments, the gap's dE/d ln V was on average 1.0 eV from the measured one and its dE/dP 7 meV per GPa, though a soft crystal's error per GPa can be many times that."}, "notes": ["The slopes leave out spin–orbit coupling, which can change them.", "The remaining notes are on the crystal's structure and ground state.", "A real form can lie above another if it is made at high pressure or temperature. DFT can also misrank two forms, as r²SCAN puts rutile above anatase, and hcp Co above bcc.", "In an intermetallic compound, boride, carbide or silicide of a transition metal, the gap in r²SCAN can be too wide as well as too narrow."], "caution": "The crystal's structure or ground state is in some doubt; see the notes after the results.", "values": {"gap_slope_with_pressure_meV_per_GPa": -161, "gap_slope_with_log_volume_eV": 2.57, "least_direct_gap_slope_with_log_volume_eV": 3.23, "hydrostatic_bulk_modulus_GPa": 15.9}, "structure": {"cell": {"a": 4.098}, "sites": [["Rb", "1a", 0, 0, 0], ["Au", "1b", 0.5, 0.5, 0.5]], "relaxed_in": "r²SCAN", "starting_structure": "a measured one from the Crystallography Open Database"}, "ground_state": {"method": "r²SCAN", "program": "dft", "energy_above_hull_meV_per_atom": 24, "band_gap_eV": 0.53, "band_gap_with_spin_orbit_eV": 0.5, "magnetic_order": "none"}, "notes_on_the_results": {"notes": ["With 2% less and more volume (steps of 0.02 in ln V), and the shape and atoms relaxed, the pressure changes by +0.33 and −0.30 GPa, which is a bulk modulus of 15.9 GPa.", "The r²SCAN gap changes by −52 meV when squeezed and by +51 meV when stretched, so dE/d ln V is 2.57 eV and dE/dP is −161.3 meV per GPa.", "The least direct gap changes by −66 meV when squeezed and by +64 meV when stretched, so its dE/d ln V is 3.23 eV and its dE/dP is −203.1 meV per GPa.", "The remaining notes are on the crystal's structure and ground state.", "The crystal lies 24 meV per atom above another structure of this formula, one from Alexandria in space group Cmcm."]}, "run_times": {"this_property": ["r²SCAN relaxation in a fixed cell, 3 runs (2 atoms, 9×9×9 k-mesh, 1 step): 5 to 7 s each on 4 vCPUs (AMD EPYC), summing to 17 s.", "r²SCAN single point with band energies, 3 runs (2 atoms, 128 k-points, bands at 21 k-points): 4 to 6 s each on 4 vCPUs (AMD EPYC), summing to 16 s.", "Together these used 2.2 vCPU-minutes."]}}